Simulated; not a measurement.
{"formula": "Ge2SeS", "space_group": "P2_1/m", "property": "point defect", "of": {"defect": "interstitial S"}, "method": {"name": "r²SCAN+rVV10 supercell at one k-point, searched from several starting structures in PBEsol, corrected for its size, and set against HSE06's band edges", "program": "VASP 6.6.1, with our DFT code for the band edges and the permittivity, and pydefect 0.10.1 for the correction", "known_error": "This sort of defect wasn't checked systematically, but donors' levels deeper than 0.1 eV were 0.4 eV from measured ones on average, and anion vacancies' 0.6 eV; formation energies were 0.5 eV off for Schottky and Frenkel pairs, nearly all in halides, and a like calculation of neutral oxygen vacancies was 0.8 eV off."}, "notes": ["Charges from 0 to −2 were calculated, in a supercell of 48 atoms whose images lie 9.7 Å apart. There, at one mean-value k-point, away from Γ, VASP relaxed nine defect structures with PBEsol, and then, with r²SCAN+rVV10, the best at each charge that the defect held. A relaxation stops, often at its first step in the second functional, once it is predicted to gain under 4 meV more in the first or 8 meV in the second, and that gain is counted. One that runs out of steps may have up to 50 meV left. The size correction (after Kumagai and Oba) uses a static permittivity of 17 to 22 by axis.", "Only its likeliest places were calculated, so a lower one may have been missed. Only the nearest neighbours are listed, so longer bonds may be left out.", "The remaining notes are on the crystal's structure and ground state.", "The gap in r²SCAN+rVV10 is typically 20 to 30% too narrow, by our tests."], "caution": "Some of these results are doubtful; see the notes after them.", "values": {"stable_charges": null, "transition_levels": null, "formation_energy_with_fermi_level_at_valence_band_top_eV": null, "formation_energy_with_fermi_level_in_mid_gap_eV": null}, "structure": {"cell": {"a": 4.499, "b": 3.708, "c": 10.725, "beta": 90.54}, "sites": [["Ge", "2e", 0.1103, 0.25, 0.3669], ["Ge", "2e", 0.3631, 0.25, 0.8847], ["Se", "2e", 0.5082, 0.25, 0.6536], ["S", "2e", 0.9856, 0.25, 0.1462]], "relaxed_in": "r²SCAN+rVV10", "starting_structure": "an ordered model of a disordered alloy, made by putting other elements into a structure from the Materials Project or the Crystallography Open Database and relaxing it with the learned potential PET-OMat"}, "ground_state": {"method": "r²SCAN+rVV10", "program": "our DFT code", "energy_above_hull_meV_per_atom": 30, "magnetic_order": "none"}, "notes_on_the_results": {"notes": ["The band edges are HSE06's, by our DFT code, 1.5 eV apart. Aligned by the mean electrostatic potential, HSE06's valence-band top lies 0.16 eV below r²SCAN+rVV10's, and its conduction-band bottom 0.19 eV above r²SCAN+rVV10's, whose gap is 1.20 eV with the supercell's settings. Unless it is said below, a deep level stays put while those edges move, so its depth changes by that edge's shift.", "The defect's levels aren't settled, since at a charge of −2 the whole cell rearranged. Started from the same rearrangement, the perfect supercell gains nothing that matters in PBEsol, so the rearrangement is the defect's own, and reaches too far for this cell.", "The study goes on without counting those runs of the defect, so none of the numbers below is settled. The states that are counted give no level in the gap.", "At a charge of 0, it has 1 S at 2.04 Å, and one S atom has moved 0.8 Å away from it.", "Formation energy, not settled: 1.72 eV with the Fermi level in mid-gap (1.72 eV at the valence-band top and 1.72 eV at the conduction-band bottom), under the conditions of growth that favour the defect most, with a chemical potential, counted from the element at 0 K, of −0.60 eV for S, in equilibrium with solid GeS₂ from the Materials Project and solid GeSe from Alexandria. These energies put the crystal 30 meV per atom above its competing phases of other formulas, so it is taken as level with them, which narrows the chemical potentials' range or fixes them.", "At a charge of −2 at least one starting structure didn't settle, or rearranged the whole cell, and is left out. No run was made at a positive charge, since the search stops where PBEsol shows no level of the defect's own for more holes, so such a state isn't ruled out.", "These further numbers aren't settled. Another state at a charge of −2 isn't counted, since the whole cell rearranged. If it is counted, then by r²SCAN+rVV10's own states, at 0, −1 and −2, (0/−2) lies 0.69 eV below the conduction-band bottom."]}, "run_times": {"this_property": ["Our DFT code, r²SCAN single point, 2 runs (8 atoms): 7 s (60 k-points) and 12 s (200 k-points) on 4 vCPUs (AMD EPYC).", "Our DFT code, r²SCAN single point with band energies, 3 runs (8 atoms): from 6 s (60 k-points, bands at 24 k-points) to 16 s (60 k-points, bands at 110 k-points) on 4 vCPUs (AMD EPYC), summing to 33 s.", "Our DFT code, HSE06 single point with band energies (8 atoms, 96 k-points, bands at 4 k-points): 1.8 min on 16 vCPUs (AMD EPYC).", "Our DFT code, r²SCAN DFPT Γ-point phonons, permittivity and Born charges with their ground state (8 atoms, 120 k-points, 360-point k-mesh for the density and further k-points of its own for the field's response): 2.0 min on 16 vCPUs (AMD EPYC).", "pydefect, finite-size charge corrections, 7 runs: 2 to 4 s each on 4 vCPUs (Intel Xeon), summing to 18 s.", "Its runs, timed or not, include those on the perfect crystal, and any on an element, but not those behind its hull of competing phases."]}}